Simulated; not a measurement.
{"formula": "IrIn3Sn", "space_group": "C2/m", "property": "Mössbauer parameters", "of": {"nucleus": "119Sn"}, "method": {"name": "r²SCAN", "program": "dft", "known_error": "In our tests its isomer shifts missed 27 measured ones by 0.12 mm/s on average, and its splittings were typically a quarter off, and too large for tin(II)."}, "notes": ["The parameters are for atoms at rest. Velocities are for the γ ray of 23.87 keV. The splitting has the sign of eQVzz, for the excited level's tabulated quadrupole moment Q of −132 mb (Stone, IAEA, INDC(NDS)-0833, 2021).", "The isomer shift is against CaSnO₃ or SnO₂, from the density at the nucleus by a straight line that is fitted to the measured shifts of 27 sites. How well it ranks similar crystals hasn't been tested.", "Spin–orbit coupling is left out, which can move the gradients at and beside Ir, In and Sn. In our tests it moved some heavy elements' by next to nothing, and Bi's in Bi₂Se₃ by over half.", "The remaining notes are on the crystal's structure and ground state.", "r²SCAN puts grey tin, the reference for Sn, about 0.1 eV per atom too far below white tin, the metal (against the real difference in Mehl et al., arXiv:2010.07168). So a metal's formation energy can be about 0.1 eV too high for each Sn atom, as our fit to measured intermetallics also finds, with a wide scatter. That changes its energy above the hull only where elemental Sn is a competing phase."], "values": {"sites": {"Sn": {"isomer_shift_mm_per_s": 2.13, "quadrupole_splitting_mm_per_s": -1.23, "Vzz_1e21_V_per_m2": 14.8, "asymmetry": 0.18, "Vzz_axis": "along b"}}}, "structure": {"cell": {"a": 10.689, "b": 8.35, "c": 6.774, "beta": 127.12}, "sites": [["Ir", "4i", 0.2427, 0, 0.1208], ["In", "4i", 0.4433, 0, 0.658], ["In", "8j", 0.2242, 0.1877, 0.7598], ["Sn", "4i", 0.0628, 0, 0.278]], "relaxed_in": "r²SCAN", "starting_structure": "a calculated one from the Alexandria database"}, "ground_state": {"method": "r²SCAN", "program": "dft", "energy_above_hull_meV_per_atom": 126, "magnetic_order": "none"}, "notes_on_the_results": {"notes": ["By Löwdin's projections, Sn's valence shell holds 1.41 s and 2.45 p electrons, of which the p orbital along the axis of Vzz holds 0.76 electrons, and the two across it 0.84 each on average. These counts move charge from anions to cations, so they compare only between sites with like neighbours, and to about 0.03 electron. In our tests an imbalance of under 0.2 electron followed the gradient poorly. In a few test crystals an s electron was worth about +3.6 mm/s of shift, and a p electron −0.4."]}, "run_times": {"this_property": ["r²SCAN single point with electric field gradients, 2 runs (10 atoms): 29 s (768 k-points) and 51 s (12×12×12 k-mesh) on 16 vCPUs (Intel Xeon).", "r²SCAN single point (10 atoms, 360 k-points): 19 s on 16 vCPUs (Intel Xeon).", "Together these used 26 vCPU-minutes."]}}